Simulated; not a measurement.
{"formula": "Ba2Pd4Zn3In", "space_group": "P-4m2", "property": "optical response and colour of a metal", "method": {"name": "r²SCAN", "program": "dft", "known_error": "In our tests on 21 metals, its reflectance near 633 nm missed the measured one by 4 percentage points in the median, but by 19 to 28 in copper, TiN and AuAl₂, and in an earlier test by 38 in VN."}, "notes": ["The spectrum is that of independent particles, without local fields or spin–orbit coupling. The free electrons' damping isn't calculated, but taken as 0.1 eV. The transitions between bands are smeared by 0.1 eV, and their lifetimes, which would smooth peaks and dips, are left out.", "A reflectance is a flat surface's at normal incidence, and the colour is that of its mirror reflection in daylight. They and ε are means over polarisations. The film is free-standing and has that mean ε, and the sunlight is AM1.5G. The sphere is far smaller than the wavelength, and a value for a range is a mean over photon energy.", "The lowest plasmon is taken as the first energy at which ε₁ rises through zero with an ε₂ under 2, or under 5 if that zero is sharp. The strongest peak of energy loss can lie far higher. Over 8 eV ε₁ often grazes zero, so the plasmon can be many eV wide, and another zero could have counted. Its energy hasn't been tested against measurement."], "values": {"unscreened_plasma_energy_of_free_electrons_eV": 3.87, "least_unscreened_plasma_energy_over_polarisations_eV": 2.81, "polarisation_of_plasmon_and_onset": "across c", "lowest_plasmon_eV": 9.4, "interband_onset_eV": null, "reflectance_percent": {"450 nm": 49, "550 nm": 61, "633 nm": 64, "650 nm": 64}, "permittivity_at_633_nm": {"ε1": -8.6, "ε2": 13}, "interband_ε2": {"0.5 eV": 88, "0.75 eV": 47, "1 eV": 32, "1.25 eV": 24, "1.5 eV": 22, "2 eV": 12, "3 eV": 7.0, "5 eV": 3.7}, "plasmonic_quality_−ε1/ε2_at_633_nm": 0.67, "colour_CIELAB": {"L*": 82, "a*": -2, "b*": 11, "C*": 11}, "sunlight_absorbed_by_an_opaque_piece_percent": 35, "daylight_through_a_10_nm_film_percent": 36, "width_of_hyperbolic_range_eV": 0.0, "absorption_of_a_small_sphere_in_water_um2_per_um3": {"400 to 700 nm": 28, "700 to 1350 nm": 5.4}, "mean_interband_ε2_from_800_to_2500_nm": 39}, "structure": {"cell": {"a": 4.518, "c": 10.702}, "sites": [["Ba", "2g", 0, 0.5, 0.236], ["Pd", "1a", 0, 0, 0], ["Pd", "1b", 0.5, 0.5, 0], ["Pd", "2g", 0, 0.5, 0.6361], ["Zn", "1c", 0.5, 0.5, 0.5], ["Zn", "2g", 0, 0.5, 0.8827], ["In", "1d", 0, 0, 0.5]], "relaxed_in": "r²SCAN", "starting_structure": "a calculated one from the Alexandria database"}, "ground_state": {"method": "r²SCAN", "program": "dft", "energy_above_hull_meV_per_atom": 71, "magnetic_order": "none"}, "notes_on_the_results": {"notes": ["The free electrons' plasma energy is 3.87 eV (4.3 across c and 2.8 along c). The plasmon is given for light polarised across c, where the crystal conducts best. That polarisation's ε₁ first rises through zero at 5.76 eV, but with an ε₂ of 2.6 that is too damped to count as a plasmon. With such a loss a zero counts only if its width is under a fifth of its energy, and this one's width is 2.73 eV. The lowest zero that is sharp, or has little loss, is the plasmon at 9.40 eV.", "For light polarised across c, the ε₂ of the transitions between bands is already over 1 at 0.3 eV, the lowest energy that is looked at, so no onset is given. A clear window, in which it stays under 1 just above the plasmon, is looked for only where the plasmon lies under 5 eV.", "At 633 nm, by axis, ε is −7.0 + 14i across c and −12 + 11i along c. Depending on the polarisation, it reflects 60% across c and 71% along c, a contrast of 11 points.", "Between 0.5 and 5 eV, a small sphere of it in water absorbs with its most prominent peak at 4.59 eV, where its cross-section for each volume is 104 μm² per μm³ and ε is −1.9 + 3.6i. The sphere's plasmon needs ε₁ near −3.5 and a small ε₂.", "From 5.76 eV to 6.46 eV, ε₁ is negative for one polarisation and positive for another, and that is the widest of several such stretches. But to count as hyperbolic it has to be larger in size than ε₂ in both, and no such range is 0.05 eV wide. Within that stretch it comes nearest at 6.16 eV, where ε is 0.44 + 2.9i across c and −0.76 + 2.9i along c."]}, "run_times": {"this_property": ["r²SCAN single point with independent-particle optics (10 atoms, 256 k-points, 128-point k-mesh for the optics, 167 bands, k·p interpolation between the k-points): 1.9 min on 4 vCPUs (AMD EPYC)."]}}